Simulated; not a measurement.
{"formula": "SrTiN2", "space_group": "P4/nmm", "property": "infrared spectrum", "method": {"name": "r²SCAN, from the harmonic vibrations at Γ and the Born charges", "program": "dft", "known_error": "In our tests of r²SCAN on 200 measured infrared and Raman lines of 41 crystals, half of the frequencies were within 1.6% and nine in ten within 7%, soft ones worst, but no intensity was compared with a measurement."}, "notes": ["By symmetry, the optical modes are 3A1g + B1g + 4Eg, seen in Raman spectra alone; and 3A2u + 3Eu, seen in infrared spectra alone.", "The lines are at their harmonic, transverse frequencies. Stability away from Γ wasn't calculated. Only some are described one by one, mostly the strongest. Intensities are areas, averaged over directions and for a mole of the formula as it's written. A relative one has the largest as 100, and is null where symmetry forbids the line. Brackets give the direction of the field that is absorbed. Only the main shares of the kinetic energy are given. A line with no motion named may still stretch bonds.", "The remaining notes are on the crystal's structure and ground state.", "The gap in r²SCAN is typically 20 to 30% too narrow, by our tests."], "values": {"infrared_active_lines": 6, "strongest_line_cm-1": 424, "its_intensity_km_per_mol": 4877, "total_intensity_km_per_mol": 7239, "highest_polar_longitudinal_frequency_cm-1": 848, "lines": [{"frequency_cm-1": 113, "symmetry": "Eg", "relative_intensity": null, "raman_active": true, "kinetic_energy": "Sr 96%"}, {"frequency_cm-1": 134, "symmetry": "Eu (⊥ c)", "relative_intensity": 7, "raman_active": false, "kinetic_energy": "Sr 46%, Ti 34%, N 20%"}, {"frequency_cm-1": 155, "symmetry": "A2u (∥ c)", "relative_intensity": 5, "raman_active": false, "kinetic_energy": "Sr 45%, N 30%, Ti 25%"}, {"frequency_cm-1": 424, "symmetry": "Eu (⊥ c)", "relative_intensity": 100, "raman_active": false, "kinetic_energy": "N 67%, Ti 33%", "motion": "stretches Ti–N"}, {"frequency_cm-1": 699, "symmetry": "A2u (∥ c)", "relative_intensity": 33, "raman_active": false, "kinetic_energy": "N 78%, Ti 22%", "motion": "stretches Ti–N"}, {"frequency_cm-1": 824, "symmetry": "A1g", "relative_intensity": null, "raman_active": true, "kinetic_energy": "N 79%, Ti 21%", "motion": "stretches Ti–N"}], "all_absorbing_lines_cm-1": [134, 155, 294, 424, 548, 699], "their_relative_intensities": [7, 5, 1, 100, 1, 33]}, "structure": {"origin_choice": 2, "cell": {"a": 3.879, "c": 7.706}, "sites": [["Sr", "2c", 0.25, 0.25, 0.3382], ["Ti", "2c", 0.25, 0.25, 0.9132], ["N", "2a", 0.75, 0.25, 0], ["N", "2c", 0.25, 0.25, 0.6765]], "relaxed_in": "r²SCAN", "starting_structure": "a calculated one from the Materials Project"}, "ground_state": {"method": "r²SCAN", "program": "dft", "energy_above_hull_meV_per_atom": 0, "magnetic_order": "none"}, "notes_on_the_results": {"notes": ["The Born charges, as means over directions and each element's atoms, are 2.59 for Sr, 4.28 for Ti and −3.43 for N."]}, "run_times": {"this_property": ["r²SCAN DFPT Γ-point phonons, permittivity and Born charges with their ground state (8 atoms, 192 k-points, 600-point k-mesh for the field's response in a reduced basis): 54 s on 16 vCPUs (AMD EPYC)."]}}